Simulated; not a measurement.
{"formula": "V5SiC2", "space_group": "I4/mcm", "property": "surface energy and work function", "of": {"face": "(1 0 1)", "termination": "half a plane of V, with V at 0.12 Å and C at 0.73 Å beneath it as cut"}, "method": {"name": "r²SCAN on a slab", "program": "dft", "known_error": "In our r²SCAN tests, work functions were 0.2 eV too low on average and up to 0.7 (37 faces of 16 crystals), and five elements' mean surface energies within 21% of measurement; compounds' are untested."}, "notes": ["The surface stress is rough: in our test on one face of a metal, it went from 0.8 to 1.9 N/m with the mesh and the thickness.", "The cut leaves half of one plane on each side, and a face that ends in a whole plane can have very different values.", "The slab is bare and stoichiometric. A learned potential (PET-OMat) chose its cut and starting positions, from which r²SCAN relaxed it. A reconstruction may have been missed, and no other thickness was tried."], "values": {"surface_energy_J_per_m2": 3.21, "work_function_eV": 3.63, "tensile_surface_stress_averaged_over_directions_N_per_m": 2.0, "outer_atoms_move_out_from_slab_middle_A": {"V": -0.16}}, "structure": {"cell": {"a": 5.7, "c": 10.436}, "sites": [["V", "4c", 0, 0, 0], ["V", "16l", 0.1565, 0.6565, 0.1333], ["Si", "4a", 0, 0, 0.25], ["C", "8h", 0.3537, 0.8537, 0]], "relaxed_in": "r²SCAN", "starting_structure": "a calculated one from the Open Quantum Materials Database", "slab": {"atoms": 96, "thickness_A": 15.0, "surface_cell": {"a": 5.7, "b": 11.89, "gamma": 90.0}}}, "ground_state": {"method": "r²SCAN", "program": "dft", "energy_above_hull_meV_per_atom": 16, "magnetic_order": "none"}, "notes_on_the_results": {"notes": ["The cut breaks 47.2 V–V (2.52 to 3.04 Å), 17.7 V–C (2.18 to 2.22 Å) and 14.8 V–Si (2.47 to 2.61 Å) bonds per nm², for the two new faces together.", "Another cut of this face gives 3.21 J/m², as the mean of its two sides."]}, "run_times": {"this_property": ["The learned potential PET-OMat, first guess at the structure, which DFT may not use (16 atoms): 6 s on 4 vCPUs (Intel Xeon).", "The learned potential PET-OMat, screening and relaxations of candidate slabs, 3 runs (at most 112 atoms): from 49 s (1 face) to 4.0 min (13 faces) on 16 vCPUs (AMD EPYC), summing to 6.3 min.", "r²SCAN relaxation in a fixed cell, 5 runs (cell with vacuum): from 19 s (32 atoms, 49 k-points, 5 steps) to 3.9 min (96 atoms, 28 k-points, 7 steps) on 16 vCPUs (AMD EPYC), summing to 8.5 min.", "r²SCAN single point, 9 runs: from 20 s (32 atoms, 100 k-points, cell with vacuum) to 3.0 min (96 atoms, 50 k-points, cell with vacuum) on 16 vCPUs (AMD EPYC), summing to 11 min.", "Together these used 6.8 vCPU-hours.", "These runs were for 5 cuts of its faces together."]}}